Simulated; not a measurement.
{"material": "amorphous SiO₂/largely crystalline HfO₂ with an oxide layer of C, at 10.9×10¹⁴ cations/cm²", "family": "thinner and thicker dipole layers between amorphous silica and largely crystalline hafnia", "design": {"dopant": "C", "codopant": null, "share": 50, "cations": 12}, "added_cations_1e14_per_cm2": {"C": 10.88}, "method": "Learned potentials made this structure. NEP89 quenched the two films, and PET-MAD relaxed them, and then, with every mass set to 25 u, melted the middle of the stack at 5000 K, held it at 3200 K for 4.5 ps, cooled it to 1400 K in 9 ps and then to 100 K, and relaxed it. r²SCAN at 500 eV (PAW, Γ point, dipole correction) then relaxed it for up to 12 steps, towards 0.12 eV/Å. Atoms tagged 0 stayed where the potentials put them, and those tagged 2 moved as one body. The undoped stacks' and crystalline oxides' values were calculated beforehand in the DFT code, with the same PAW files. A threshold shift is the vacuum step of a blank, which is the same stack with a layer of HfO₂, less this stack's. In trials with C alone, at eight cations a cell, no chain of bonds joined the silica to the hafnia in 12 of 16 cells. The shift of such a cell is that of two separate faces with the oxide between them, and not of a bonded gate stack. About half of the carbon was free CO₂. The blank's layer has as many cations as this one. What HSE06 adds to the blank is taken from a blank with eight. No cell was tested for whether bonds still join the silica to the hafnia.", "check_against_measurements": "At this dose the method failed its check. With La, Al and Y, mean shifts from the blank were 0.37 V off, where predicting no shift gives 0.29, though the three came out in the measured order. From the stack with no layer, which wasn't the check's zero, they were 0.20 V off. The measured values were interpolated or scaled from other doses, and the other elements and quantities are unchecked at this one. No measured shift was compared for C.", "limits": "There is no silicon channel, gate metal or fixed charge, and the layer was put at the interface by hand. The potentials have no explicit long-range electrostatics. PET-MAD's energies favour large dipoles more than r²SCAN's do, so it probably exaggerates differences between layers. The slab's free faces can set its gap. The melt's height is fixed by an assumed volume for each oxide, which the added thickness mostly repeats.", "note": "This is one small glass. Its step scatters from glass to glass by 0.6 to 1.2 V, depending on the layer, so only the mean of many is a prediction. A state's shares are as the DFT code divides it among the atoms, and another division would give other shares.", "zero_of_the_shifts": "The blank only adds HfO₂ to HfO₂, which should shift nothing, yet its vacuum step lies 0.41 ± 0.05 V from that of the stack with no layer, for an unknown cause. So the zero of these shifts is unsure by about that much, and those from the blank were mostly more negative than the measured ones.", "r2SCAN": {"vacuum_step_hafnia_less_silica_eV": -1.0, "slab_gap_eV": 4.314, "highest_filled_state_shares": {"O": 0.96, "Si": 0.0, "Hf": 0.03, "C": 0.02}, "lowest_empty_state_shares": {"O": 0.4, "Si": 0.0, "Hf": 0.6, "C": 0.0}, "threshold_shift_V": -0.983, "largest_force_left_eV_per_angstrom": 0.404, "dopants": {"C": {"effective_coordination_number": 2.16, "oxygen_bond_angstrom": 1.181, "share_of_its_oxygens_on_Si": 0.0, "share_of_its_oxygens_on_Hf": 0.31}}, "Si_O_Si_bridges": 48, "oxygens_on_one_Si": 0, "O_O_bonds": 0}, "structure_from_the_learned_potentials": {"cell_angstrom": [10.5, 10.5, 32.0], "elements": "O Si O O O O O O O O O O O Si Si Si O O Si Si O O O O Si Si O Si Si O Si O Si O O O O Si O Si Si O O O Si O O O O O Si O O O O O O O Si O Si O Si O O Si Si Si Si O O O Hf O O Hf Hf O O O O O O O O O O O O Hf O O O Hf O Hf O O O O O O Hf O Hf O O Hf Hf Hf O O Hf O O O Hf Hf O O O O Hf O Hf Hf O Hf O Hf O Hf O O Hf Hf O O O Hf O O O Hf C O O O O C O O C C O O O O O C O C C C O C O C C O O O O O O O C O O O", "tags": "011001110001000011001101111100011001001110000010100101100001111000110011111211222221112122211112112122211122112122221122112121221122211222111212111111111111111111111111111111111111", "positions_angstrom": [[9.02, 7.674, 5.971], [8.0, 8.001, 12.019], [3.154, 7.106, 10.648], [6.569, 7.898, 8.581], [5.704, 0.952, 7.623], [3.264, 8.847, 12.543], [7.066, 6.725, 12.413], [2.56, 1.788, 9.58], [7.184, 9.766, 6.033], [5.627, 4.313, 5.405], [6.888, 3.154, 7.29], [1.22, 3.032, 11.491], [9.786, 10.264, 5.931], [10.114, 6.482, 6.309], [3.222, 9.884, 6.251], [6.782, 3.162, 5.662], [9.496, 7.751, 12.673], [1.708, 6.896, 12.906], [4.653, 4.762, 6.671], [9.652, 3.538, 5.946], [5.643, 6.122, 10.273], [0.586, 7.333, 10.544], [3.261, 10.345, 7.803], [5.821, 2.788, 9.661], [5.81, 5.843, 11.857], [1.878, 6.67, 9.773], [2.264, 9.793, 10.09], [0.266, 6.89, 12.102], [9.175, 4.836, 8.568], [6.327, 1.685, 5.171], [5.993, 0.391, 6.099], [7.085, 10.253, 9.862], [3.228, 9.996, 11.415], [0.166, 2.249, 5.804], [3.303, 5.57, 6.246], [10.442, 5.291, 12.089], [5.41, 5.811, 7.637], [2.508, 6.942, 6.663], [4.788, 10.144, 11.001], [5.575, 2.873, 11.268], [7.684, 8.887, 9.227], [2.224, 7.022, 8.256], [3.272, 8.268, 6.171], [9.987, 6.098, 7.901], [8.67, 9.215, 6.462], [1.891, 0.118, 5.63], [8.32, 8.017, 10.432], [4.352, 3.371, 7.507], [6.348, 1.52, 11.816], [10.084, 5.055, 5.499], [0.534, 0.724, 6.334], [9.733, 4.165, 9.927], [1.067, 7.062, 5.952], [2.635, 0.863, 12.076], [6.119, 4.238, 11.973], [8.748, 9.251, 8.083], [8.274, 3.358, 5.09], [9.363, 3.619, 7.529], [5.638, 2.512, 8.096], [3.964, 2.976, 11.478], [6.352, 10.462, 11.296], [4.472, 6.355, 12.676], [0.513, 4.362, 10.884], [4.597, 10.316, 5.531], [0.81, 0.624, 7.963], [6.348, 6.304, 8.837], [2.583, 2.211, 11.158], [3.173, 7.251, 12.261], [2.168, 0.381, 8.853], [7.698, 5.417, 8.832], [8.357, 10.053, 16.011], [1.67, 5.064, 9.973], [5.162, 0.223, 19.39], [7.218, 3.977, 23.179], [0.211, 9.314, 18.592], [2.016, 0.837, 26.477], [1.977, 9.97, 22.765], [0.496, 6.033, 22.612], [3.765, 7.236, 26.909], [3.765, 10.043, 26.85], [7.264, 10.045, 26.857], [7.267, 1.986, 26.908], [3.766, 4.794, 26.855], [7.205, 9.016, 23.17], [6.609, 7.648, 19.291], [5.449, 3.764, 21.231], [9.006, 4.84, 24.901], [0.643, 0.82, 19.658], [9.014, 7.562, 25.094], [9.015, 0.84, 26.48], [5.514, 10.088, 24.896], [5.409, 9.305, 21.059], [3.797, 3.66, 23.278], [5.597, 10.449, 22.817], [0.229, 9.036, 23.311], [2.016, 6.088, 26.482], [8.287, 6.434, 21.765], [4.433, 7.196, 19.508], [9.004, 10.089, 24.896], [5.717, 1.969, 18.301], [7.263, 4.796, 26.863], [5.514, 4.84, 24.901], [5.517, 0.838, 26.481], [5.737, 1.288, 21.122], [5.36, 5.021, 22.763], [3.852, 8.853, 23.272], [3.765, 1.984, 26.907], [0.266, 3.424, 25.382], [0.116, 2.49, 21.331], [1.952, 4.757, 22.798], [2.013, 4.836, 24.899], [8.071, 4.114, 14.591], [3.767, 8.674, 25.379], [2.016, 2.309, 25.09], [5.516, 7.561, 25.096], [2.013, 10.084, 24.894], [3.901, 7.77, 21.475], [9.244, 5.158, 22.801], [0.263, 10.044, 26.847], [0.266, 7.236, 26.907], [7.245, 0.576, 18.974], [8.82, 9.214, 21.128], [0.266, 8.673, 25.378], [2.031, 3.362, 21.253], [7.266, 3.429, 25.384], [9.097, 10.313, 22.694], [7.267, 7.238, 26.91], [3.766, 3.425, 25.381], [0.245, 3.496, 23.221], [7.351, 2.603, 21.573], [0.267, 1.985, 26.907], [9.014, 6.09, 26.485], [5.518, 2.312, 25.096], [9.084, 3.842, 21.306], [7.302, 7.991, 21.276], [5.516, 6.089, 26.486], [9.016, 2.313, 25.094], [0.264, 4.794, 26.853], [9.249, 4.522, 17.672], [3.868, 2.384, 21.336], [0.595, 0.897, 22.451], [2.015, 7.558, 25.092], [0.816, 4.647, 15.368], [7.265, 8.678, 25.382], [4.678, 0.719, 14.903], [8.949, 1.358, 21.311], [0.126, 3.348, 19.116], [2.688, 6.892, 16.553], [5.727, 6.862, 22.149], [4.746, 4.463, 17.431], [3.414, 5.954, 22.163], [9.662, 0.611, 11.282], [1.19, 0.554, 14.593], [6.895, 1.817, 18.834], [0.711, 10.071, 14.212], [9.587, 1.246, 17.01], [1.654, 1.54, 14.988], [7.148, 9.405, 12.309], [2.967, 4.282, 14.584], [1.89, 4.463, 14.969], [7.514, 2.774, 19.382], [8.962, 0.401, 16.509], [5.387, 7.904, 19.017], [9.918, 3.94, 18.394], [9.252, 1.648, 13.315], [8.171, 5.202, 14.978], [7.253, 1.122, 23.084], [0.412, 10.303, 19.137], [9.458, 1.129, 12.301], [8.274, 6.294, 15.354], [4.907, 1.757, 14.44], [3.514, 1.191, 19.791], [3.674, 0.898, 22.684], [2.335, 8.92, 21.143], [5.724, 4.726, 16.872], [3.75, 4.229, 17.983], [1.995, 6.577, 17.428], [5.072, 8.957, 18.331], [4.441, 10.182, 15.367], [1.303, 6.248, 18.298]]}, "structure_after_r2SCAN": {"cell_angstrom": [10.5, 10.5, 32.0], "elements": "O Si O O O O O O O O O O O Si Si Si O O Si Si O O O O Si Si O Si Si O Si O Si O O O O Si O Si Si O O O Si O O O O O Si O O O O O O O Si O Si O Si O O Si Si Si Si O O O Hf O O Hf Hf O O O O O O O O O O O O Hf O O O Hf O Hf O O O O O O Hf O Hf O O Hf Hf Hf O O Hf O O O Hf Hf O O O O Hf O Hf Hf O Hf O Hf O Hf O O Hf Hf O O O Hf O O O Hf C O O O O C O O C C O O O O O C O C C C O C O C C O O O O O O O C O O O", "tags": "011001110001000011001101111100011001001110000010100101100001111000110011111211222221112122211112112122211122112122221122112121221122211222111212111111111111111111111111111111111111", "positions_angstrom": [[9.02, 7.674, 5.971], [7.999, 8.009, 12.017], [3.153, 7.134, 10.653], [6.569, 7.898, 8.581], [5.704, 0.952, 7.623], [3.287, 8.865, 12.546], [7.072, 6.728, 12.407], [2.567, 1.785, 9.579], [7.184, 9.766, 6.033], [5.627, 4.313, 5.405], [6.888, 3.154, 7.29], [1.225, 3.037, 11.478], [9.786, 10.264, 5.931], [10.114, 6.482, 6.309], [3.222, 9.884, 6.251], [6.782, 3.162, 5.662], [9.496, 7.764, 12.67], [1.706, 6.943, 12.9], [4.653, 4.762, 6.671], [9.652, 3.538, 5.946], [5.64, 6.128, 10.272], [0.587, 7.344, 10.539], [3.261, 10.345, 7.803], [5.82, 2.784, 9.661], [5.814, 5.849, 11.855], [1.884, 6.684, 9.775], [2.263, 9.799, 10.094], [0.268, 6.91, 12.098], [9.175, 4.836, 8.568], [6.327, 1.685, 5.171], [5.993, 0.391, 6.099], [7.096, 10.264, 9.863], [3.234, 10.009, 11.412], [0.166, 2.249, 5.804], [3.303, 5.57, 6.246], [10.464, 5.306, 12.093], [5.41, 5.811, 7.637], [2.508, 6.942, 6.663], [4.79, 10.166, 10.986], [5.578, 2.879, 11.266], [7.681, 8.891, 9.226], [2.224, 7.022, 8.256], [3.272, 8.268, 6.171], [9.987, 6.098, 7.901], [8.67, 9.215, 6.462], [1.891, 0.118, 5.63], [8.319, 8.02, 10.43], [4.352, 3.371, 7.507], [6.343, 1.528, 11.829], [10.084, 5.055, 5.499], [0.534, 0.724, 6.334], [9.739, 4.183, 9.932], [1.067, 7.062, 5.952], [2.629, 0.87, 12.079], [6.118, 4.245, 11.967], [8.748, 9.251, 8.083], [8.274, 3.358, 5.09], [9.363, 3.619, 7.529], [5.638, 2.512, 8.096], [3.969, 2.975, 11.48], [6.354, 10.473, 11.295], [4.476, 6.365, 12.673], [0.523, 4.374, 10.884], [4.597, 10.316, 5.531], [0.81, 0.624, 7.963], [6.348, 6.304, 8.837], [2.588, 2.215, 11.156], [3.181, 7.269, 12.267], [2.168, 0.381, 8.853], [7.698, 5.417, 8.832], [7.872, 10.248, 15.258], [1.681, 5.08, 9.982], [5.188, -0.07, 18.773], [7.286, 3.702, 22.624], [0.482, 9.081, 17.906], [2.085, 0.586, 25.916], [2.046, 9.696, 22.198], [0.562, 5.741, 22.055], [3.834, 6.985, 26.348], [3.834, 9.792, 26.289], [7.333, 9.794, 26.296], [7.336, 1.736, 26.347], [3.834, 4.543, 26.294], [7.277, 8.75, 22.596], [6.668, 7.273, 18.772], [5.522, 3.484, 20.674], [9.074, 4.59, 24.34], [0.693, 0.571, 19.071], [9.083, 7.311, 24.533], [9.083, 0.589, 25.919], [5.583, 9.838, 24.335], [5.466, 9.022, 20.477], [3.868, 3.386, 22.712], [5.655, 10.175, 22.239], [0.299, 8.772, 22.746], [2.084, 5.837, 25.921], [8.342, 6.144, 21.219], [4.485, 6.859, 18.983], [9.073, 9.838, 24.335], [5.7, 1.89, 17.884], [7.332, 4.545, 26.302], [5.583, 4.589, 24.34], [5.585, 0.588, 25.92], [5.808, 0.988, 20.519], [5.43, 4.742, 22.208], [3.923, 8.59, 22.705], [3.834, 1.733, 26.346], [0.335, 3.174, 24.821], [0.186, 2.214, 20.782], [2.023, 4.477, 22.231], [2.082, 4.585, 24.338], [7.818, 4.403, 14.698], [3.836, 8.423, 24.818], [2.085, 2.059, 24.529], [5.584, 7.31, 24.535], [2.082, 9.834, 24.334], [3.962, 7.492, 20.931], [9.314, 4.874, 22.241], [0.332, 9.793, 26.286], [0.335, 6.985, 26.346], [7.207, 0.36, 18.225], [8.882, 8.929, 20.55], [0.335, 8.422, 24.817], [2.101, 3.071, 20.687], [7.334, 3.179, 24.824], [9.166, 10.015, 22.121], [7.336, 6.987, 26.349], [3.835, 3.174, 24.82], [0.314, 3.212, 22.66], [7.415, 2.318, 21.023], [0.336, 1.734, 26.346], [9.083, 5.839, 25.924], [5.587, 2.061, 24.535], [9.151, 3.564, 20.742], [7.364, 7.699, 20.728], [5.585, 5.838, 25.925], [9.084, 2.062, 24.533], [0.333, 4.543, 26.292], [9.178, 4.594, 17.539], [3.942, 2.106, 20.747], [0.689, 0.618, 21.862], [2.084, 7.308, 24.531], [0.674, 4.463, 15.353], [7.334, 8.428, 24.821], [4.604, 1.075, 15.676], [9.023, 1.076, 20.775], [0.148, 3.104, 18.544], [2.381, 6.734, 16.651], [5.789, 6.592, 21.614], [4.661, 4.396, 17.472], [3.486, 5.684, 21.632], [9.824, 0.45, 11.363], [1.314, 0.394, 14.834], [6.898, 1.627, 18.276], [0.814, 9.91, 14.478], [9.449, 1.032, 16.384], [1.814, 1.378, 15.192], [7.142, 9.407, 12.298], [2.674, 4.217, 14.2], [1.673, 4.341, 14.772], [7.626, 2.485, 18.853], [8.654, 0.385, 15.83], [5.455, 7.554, 18.492], [9.882, 3.848, 18.053], [9.609, 1.678, 13.323], [8.028, 5.488, 15.055], [7.29, 0.858, 22.52], [0.576, 10.055, 18.511], [9.718, 1.065, 12.344], [8.239, 6.576, 15.4], [4.861, 1.979, 15.014], [3.552, 0.88, 19.234], [3.746, 0.63, 22.104], [2.394, 8.637, 20.58], [5.62, 4.82, 16.991], [3.673, 3.989, 17.932], [1.891, 6.385, 17.643], [5.162, 8.6, 17.804], [4.328, 10.637, 16.321], [1.394, 6.02, 18.628]]}, "run_times": ["melt and quench of 2 cells with the learned potential PET-MAD, 64 runs (180 atoms): 2,877 to 6,051 s each on 4 vCPUs (AMD EPYC, Intel Xeon).", "r²SCAN relaxation, 117 runs (180 atoms): 285 to 1,718 s each on 16 vCPUs (AMD EPYC, Intel Xeon).", "HSE06 single point, 3 runs (180 atoms): 545 to 676 s each on 16 vCPUs (AMD EPYC).", "r²SCAN relaxation, 4 runs (180 atoms): 902 to 1,943 s each on 16 vCPUs (AMD EPYC, Intel Xeon)."]}